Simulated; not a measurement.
{"formula": "ScGa2AlS6", "space_group": "C2/c", "property": "spin–orbit splittings at the band edges", "method": {"name": "r²SCAN with spin–orbit coupling", "program": "dft", "known_error": "In our tests on 11 semiconductors with no atom heavier than tellurium, r²SCAN's split-off energies were typically 5% under the measured ones (in Carrier and Wei, arXiv:cond-mat/0403409), while its gaps are usually too narrow, and its spin splittings have had only one test against measurement (Sakano et al., arXiv:1205.3005)."}, "notes": ["The bands, and so the gap, were made self-consistent with spin–orbit coupling, with no atom moved.", "The crystal has an inversion, which with time reversal keeps every level twofold, so no band's spins are split.", "Coordinates of k are in the reciprocal axes of the conventional cell.", "The remaining notes are on the crystal's structure and ground state.", "The gap in r²SCAN is typically 20 to 30% too narrow, by our tests."], "structure": {"cell": {"a": 11.756, "b": 10.993, "c": 6.317, "beta": 100.45}, "sites": [["Sc", "4e", 0, 0.094, 0.25], ["Ga", "8f", 0.1812, 0.4101, 0.2954], ["Al", "4e", 0, 0.7328, 0.25], ["S", "8f", 0.1162, 0.0945, 0.6376], ["S", "8f", 0.1201, 0.2468, 0.0925], ["S", "8f", 0.13, 0.4111, 0.6266]], "relaxed_in": "r²SCAN", "starting_structure": "a calculated one from the Alexandria database"}, "values": {"r²SCAN_gap_without_the_coupling_eV": 1.58, "r²SCAN_gap_with_the_coupling_eV": 1.58, "valence_top_at": "zone-boundary point k = (1, 0, 0)", "conduction_bottom_at": "near k = (0.27, 0, −0.45)", "valence_spin_splitting_meV": 0, "valence_spin_splitting_coefficient_α_eV_Å": 0, "conduction_spin_splitting_meV": 0, "conduction_spin_splitting_coefficient_α_eV_Å": 0}, "ground_state": {"method": "r²SCAN", "program": "dft", "energy_above_hull_meV_per_atom": 51, "magnetic_order": "none"}, "notes_on_the_results": {"notes": ["Without the coupling, neither edge is a threefold level that lies clear of the other bands, so no split-off energy is given."]}, "run_times": {"this_property": ["r²SCAN+SOC single point with band energies (20 atoms, 30 k-points, with a search for the band edges over many further k-points): 25 s on 16 vCPUs (AMD EPYC)."]}}